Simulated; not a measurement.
{"material": "GaAs/Ge on Ge(110)", "family": "junctions between semiconductors of different families", "design": {"substrate": "Ge", "face": "110", "first": "GaAs", "second": "Ge"}, "junction": "GaAs/Ge on Ge(110)", "substrate": "Ge", "face": "110", "method": "VASP. Each layer is strained to the substrate's lattice and relaxed in r²SCAN+rVV10. Its band edges are HSE06's, plus the shift that spin–orbit coupling gives the valence edge in r²SCAN. A superlattice of the two, relaxed in r²SCAN, lines them up. An alloy's conduction edge is the centre of its lowest unfolded valley.", "check_against_measurements": {"summary": "Against 14 measured junctions between families, the barrier for holes missed by 0.38 eV on average and by up to 0.75. Ten have germanium or its tin alloy as one side, six of them from one laboratory, and all ten steps came out too large in size. Only two join a III–V to a II–VI, and both came out about 0.2 eV too small. The other two, with silicon and copper chloride, came out 0.6 eV too small, and silicon-rich layers were left out of these rules after that was seen. Ten were measured on (001), where the offset depends on the interface's make-up, and all were calculated on (110). Barriers for electrons missed by 0.34 on average, their changes were no better than predicting none, and the gaps weren't scored.", "properties": {"barrier for holes": {"bar": "missed, with values 0.38 eV off on average against a bar of 0.34, though its error in a change is 0.17 where predicting no change has 0.49", "least_change_taken_as_resolved": "0.65 eV"}}, "failed": {"barrier for electrons": "an error in a change of 0.34 eV, against a bar of 0.17 and 0.33 for predicting no change"}}, "limits": "The atoms are at rest and the interfaces abrupt. Each layer is taken as coherent and uniform, whether or not it could be grown so. This method's gaps are mostly too small, by up to about 0.3 eV in cubic III–V compounds, 0.5 in cubic II–VI ones and 0.9 in ZnO, so it can close a narrow gap that is really open. Real interfaces between families mix and dope each other, which is left out.", "definition": "A barrier is the step in energy that a carrier meets in passing from the first layer into the second, as the mean of the superlattice's two interfaces. For electrons it is the second layer's conduction edge less the first's, and for holes the first layer's valence edge less the second's.", "barriers_eV": {"HSE06": {"electrons": -0.008, "holes": -0.594}, "HSE06 with spin–orbit coupling": {"electrons": -0.008, "holes": -0.582}}, "alignment_as_calculated": "of type I, with both carriers in the second layer, though its smaller barrier is near enough to zero for the method's error to change the type", "first_layer": {"material": "GaAs", "cell": "four atoms", "unstrained_a_by_Vegards_law_A": 5.651, "mean_strain_in_plane_percent": -0.02, "strain_along_growth_axis_percent": 0.01, "mean_tensile_stress_in_plane_GPa": -0.1, "mean_bond_lengths_A": {"Ga–As": 2.447}, "band_gap_eV": {"HSE06": 1.414, "HSE06 with spin–orbit coupling": 1.306}, "HSE06_valleys_above_conduction_edge_eV": {"Γ": [0.0], "L": [0.35, 0.35, 0.35, 0.35], "Δ": [0.62, 0.62, 0.62], "X": [0.65, 0.65, 0.65]}, "r2SCAN_splitting_of_top_two_valence_bands_eV": 0.001, "structure_before_relaxing": {"cell_A": [[3.995, 0.0, 0.0], [0.0, 5.65, 0.0], [0.0, 0.0, 3.996]], "symbols": ["Ga", "As", "Ga", "As"], "positions_A": [[0.0, 0.0, 0.999], [0.0, 1.412, 2.997], [1.998, 2.825, 2.997], [1.998, 4.238, 0.999]]}, "structure_after_relaxing": {"cell_A": [[3.995, 0.0, 0.0], [0.0, 5.65, 0.0], [0.0, 0.0, 3.996]], "symbols": ["Ga", "As", "Ga", "As"], "positions_A": [[0.0, 0.0, 0.999], [0.0, 1.412, 2.997], [1.998, 2.825, 2.997], [1.998, 4.238, 0.999]]}}, "second_layer": {"material": "Ge", "cell": "four atoms", "unstrained_a_by_Vegards_law_A": 5.65, "mean_strain_in_plane_percent": 0.0, "strain_along_growth_axis_percent": -0.0, "mean_tensile_stress_in_plane_GPa": -0.1, "mean_bond_lengths_A": {"Ge–Ge": 2.447}, "band_gap_eV": {"HSE06": 0.812, "HSE06 with spin–orbit coupling": 0.716}, "HSE06_valleys_above_conduction_edge_eV": {"L": [-0.0, -0.0, 0.0, 0.0], "Γ": [0.09], "Δ": [0.24, 0.24, 0.24], "X": [0.44, 0.44, 0.44]}, "r2SCAN_splitting_of_top_two_valence_bands_eV": 0.0, "structure_before_relaxing": {"cell_A": [[3.995, 0.0, 0.0], [0.0, 5.65, 0.0], [0.0, 0.0, 3.995]], "symbols": ["Ge", "Ge", "Ge", "Ge"], "positions_A": [[0.0, 0.0, 0.999], [0.0, 1.412, 2.996], [1.998, 2.825, 2.996], [1.998, 4.238, 0.999]]}, "structure_after_relaxing": {"cell_A": [[3.995, 0.0, 0.0], [0.0, 5.65, 0.0], [0.0, 0.0, 3.995]], "symbols": ["Ge", "Ge", "Ge", "Ge"], "positions_A": [[0.0, 0.0, 0.999], [0.0, 1.412, 2.996], [1.998, 2.825, 2.996], [1.998, 4.238, 0.999]]}}, "superlattice_before_relaxing": {"cell_A": [[3.995, 0.0, 0.0], [0.0, 5.65, 0.0], [0.0, 0.0, 31.966]], "symbols": ["Ga", "As", "Ga", "As", "Ga", "As", "Ga", "As", "Ga", "As", "Ga", "As", "Ga", "As", "Ga", "As", "Ge", "Ge", "Ge", "Ge", "Ge", "Ge", "Ge", "Ge", "Ge", "Ge", "Ge", "Ge", "Ge", "Ge", "Ge", "Ge"], "positions_A": [[3.995, 0.0, 0.999], [3.995, 1.412, 2.997], [1.998, 2.825, 2.997], [1.998, 4.238, 0.999], [3.995, 0.0, 4.995], [3.995, 1.412, 6.993], [1.998, 2.825, 6.993], [1.998, 4.238, 4.995], [3.995, 0.0, 8.992], [3.995, 1.412, 10.99], [1.998, 2.825, 10.99], [1.998, 4.238, 8.992], [3.995, 0.0, 12.988], [3.995, 1.412, 14.986], [1.998, 2.825, 14.986], [1.998, 4.238, 12.988], [3.995, 0.0, 16.984], [3.995, 1.412, 18.981], [1.998, 2.825, 18.981], [1.998, 4.238, 16.984], [3.995, 0.0, 20.979], [3.995, 1.412, 22.977], [1.998, 2.825, 22.977], [1.998, 4.238, 20.979], [3.995, 0.0, 24.974], [3.995, 1.412, 26.972], [1.998, 2.825, 26.972], [1.998, 4.238, 24.974], [3.995, 0.0, 28.969], [3.995, 1.412, 30.967], [1.998, 2.825, 30.967], [1.998, 4.238, 28.969]]}, "superlattice_after_relaxing": {"cell_A": [[3.995, 0.0, 0.0], [0.0, 5.65, 0.0], [0.0, 0.0, 31.966]], "symbols": ["Ga", "As", "Ga", "As", "Ga", "As", "Ga", "As", "Ga", "As", "Ga", "As", "Ga", "As", "Ga", "As", "Ge", "Ge", "Ge", "Ge", "Ge", "Ge", "Ge", "Ge", "Ge", "Ge", "Ge", "Ge", "Ge", "Ge", "Ge", "Ge"], "positions_A": [[3.995, -0.023, 0.976], [3.995, 1.33, 3.016], [1.998, 2.739, 3.003], [1.998, 4.196, 1.024], [3.995, -0.073, 5.011], [3.995, 1.342, 7.003], [1.998, 2.754, 6.99], [1.998, 4.166, 4.993], [3.995, -0.071, 8.996], [3.995, 1.341, 10.993], [1.998, 2.752, 10.975], [1.998, 4.168, 8.983], [3.995, -0.086, 12.983], [3.995, 1.371, 14.961], [1.998, 2.802, 15.009], [1.998, 4.155, 12.97], [3.995, 0.024, 17.012], [3.995, 1.498, 18.971], [1.998, 2.911, 18.984], [1.998, 4.265, 16.953], [3.995, 0.074, 20.968], [3.995, 1.485, 22.969], [1.998, 2.898, 22.982], [1.998, 4.311, 20.985], [3.995, 0.073, 24.968], [3.995, 1.486, 26.964], [1.998, 2.9, 26.982], [1.998, 4.31, 24.981], [3.995, 0.086, 28.966], [3.995, 1.44, 30.998], [1.998, 2.849, 30.938], [1.998, 4.323, 28.979]]}, "run_times": ["r²SCAN+rVV10 relaxation of a strained layer in VASP, 2 runs (4 atoms): 59 to 65 s each on 16 vCPUs (AMD EPYC, Intel Xeon).", "r²SCAN and HSE06 levels of a strained layer in VASP, 2 runs (4 atoms): 190 to 246 s each on 16 vCPUs (AMD EPYC, Intel Xeon).", "r²SCAN levels of a strained layer, without and with spin–orbit coupling, in VASP, 2 runs (4 atoms): 41 to 62 s each on 16 vCPUs (Intel Xeon).", "r²SCAN relaxation of the superlattice in VASP (32 atoms): 599 s on 16 vCPUs (Intel Xeon)."]}